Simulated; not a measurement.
{"formula": "BaLa5", "space_group": "P4/mmm", "property": "Bader charges", "method": {"name": "r²SCAN, with Bader's analysis of the density", "program": "our DFT code", "known_error": "In our tests on over 100 crystals, our DFT code's and VASP's mean charges of an element differed by 0.01 e in the median, and by about 0.3 e at most, in perchlorates, where our DFT code's match a calculation with all the electrons."}, "notes": ["Sites are numbered by element in the order of the structure's list, and are given only where an element's atoms differ by 0.05 e or more.", "A Bader charge is not an oxidation state: in a salt it's usually smaller, and in an alloy it also counts how the atoms share the space.", "Our own script averages the atoms' charges, and gives any maximum of the density on a bond between two like atoms of a non-metal or metalloid to those atoms.", "The remaining notes are on the crystal's structure and ground state.", "r²SCAN can give a metal moments that are too large, or that the real one lacks, and can choose the wrong order."], "caution": "Some of these results are doubtful; see the notes after them.", "structure": {"cell": {"a": 3.823, "c": 16.837}, "sites": [["Ba", "1a", 0, 0, 0], ["La", "1d", 0.5, 0.5, 0.5], ["La", "2g", 0, 0, 0.342], ["La", "2h", 0.5, 0.5, 0.1958]], "relaxed_in": "r²SCAN", "starting_structure": "a calculated one from the Alexandria database"}, "values": {"mean_charges_e": null}, "ground_state": {"method": "r²SCAN", "program": "our DFT code", "energy_above_hull_meV_per_atom": 52, "magnetic_order": "ferromagnetic"}, "notes_on_the_results": {"notes": ["A run for this analysis departs from the ground state's: a moment differs by 0.47 μB. So one of the two isn't converged, or they are in different states. For that reason its figures, which follow, don't count as the crystal's values.", "Bader charges, in e, as each element's mean: Ba +0.47 and La −0.09.", "Where an element's atoms differ, their charges by site are: La1 +0.06, La2 −0.01 and La3 −0.25.", "The atoms' regions have mean volumes, in Å³, of: Ba 40.8 and La 41.1."]}, "run_times": {"this_property": ["Our DFT code, r²SCAN single point with Bader charges, 2 runs (6 atoms, 400 k-points, spin-polarised): 70 s to 2.4 min each on 4 vCPUs."]}}